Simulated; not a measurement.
{"formula": "Tl2WF6", "space_group": "P2_1/c", "property": "band gap", "method": {"name": "HSE06, without phonons or spin–orbit coupling", "program": "dft", "known_error": "In our one test on a magnet of a 4d or 5d metal HSE06's gap was about 2 eV wider than the measured one, and in 44 magnetic insulators of 3d metals it missed by 0.7 eV on average."}, "notes": ["Those differ slightly, which adds to the error of any difference between the runs, and can by itself fail a check.", "The least direct gap is taken within one spin.", "Spin–orbit coupling, which is left out, may narrow this gap.", "In our tests on 202 insulators with thallium, it took 0.15 eV off the gap in the median, and up to 1.0.", "An atomic sphere holds only a third to three quarters of a 4d or 5d ion's spin.", "Coordinates of k are in the reciprocal axes of the conventional cell.", "The remaining notes are on the crystal's structure and ground state.", "The gap in r²SCAN+U may be too narrow, but a U on Mo or W can also open a gap in a crystal that is really a metal.", "The magnetic orders were compared without spin–orbit coupling, which is strong on W, and can change which is lowest.", "r²SCAN+U can choose the wrong magnetic order, or give one to a crystal that really has none."], "caution": "The crystal's structure or ground state is in some doubt; see the notes after the results.", "structure": {"cell": {"a": 6.219, "b": 7.797, "c": 7.965, "beta": 118.02}, "sites": [["Tl", "4e", 0.3186, 0.0622, 0.6883], ["W", "2a", 0, 0, 0], ["F", "4e", 0.1052, 0.0437, 0.2689], ["F", "4e", 0.1878, 0.7132, 0.5674], ["F", "4e", 0.3071, 0.1161, 0.0242]], "relaxed_in": "r²SCAN+U (U = 3 eV on W)", "starting_structure": "a calculated one from the Alexandria database"}, "values": {"band_gap_eV": 2.24, "gap_type": "indirect, but nearly direct", "valence_top_at": "zone-boundary point k = (0.5, 0, 0)", "conduction_bottom_at": "Γ", "least_direct_gap_eV": 2.26, "least_direct_gap_at": "zone-boundary point k = (0.5, 0, 0)", "band_gap_with_spin_orbit_eV": null, "sizes_of_the_largest_moments_within_atomic_spheres_μB": {"W": 0.92}}, "ground_state": {"method": "r²SCAN+U", "program": "dft", "energy_above_hull_meV_per_atom": 0, "band_gap_eV": 2.42, "band_gap_with_spin_orbit_eV": 2.4, "magnetic_order": "ferromagnetic", "kind_of_order_is_decided_in_this_method": false}, "notes_on_the_results": {"notes": ["Both edges belong to the majority spin.", "HSE06 with spin–orbit coupling isn't set up here for magnets. The change that the coupling makes in r²SCAN+U would leave a gap of 2.22 eV, but what it does to this partly filled shell there needn't hold in HSE06.", "The remaining notes are on the crystal's structure and ground state.", "The lowest calculated mixture of competing phases rests on the fitted energy of W, with which that metal's compounds are usually off by 0.1 eV for each of its atoms, and seldom by over 0.3. Alloys and other metal-rich compounds of W are left out in r²SCAN+U, and one of them might lower the mixture.", "The magnetic order is undecided, since the lowest states are too close to rank with confidence.", "The gap depends on the order: in r²SCAN+U and on the same k-points, another state, with opposed spins and no net moment, has a gap that is 0.06 eV wider."]}, "run_times": {"this_property": ["HSE06 single point with band energies (18 atoms, 24 k-points, bands at 4 k-points, spin-polarised): 64 s on 16 vCPUs (AMD EPYC).", "PBEsol+U single point, 2 runs (18 atoms, 8 k-points, spin-polarised): 8 to 13 s each on 4 vCPUs (Intel Xeon).", "PBEsol+U search for the lowest filling of the orbitals (18 atoms, 8 k-points, spin-polarised, light settings): 1.8 min on 4 vCPUs (Intel Xeon 6975P-C).", "HSE06 single point with band energies (18 atoms, 24 k-points, bands at 4 k-points, spin-polarised): 3.8 min on 16 vCPUs (AMD EPYC).", "Together these used 87 vCPU-minutes."]}}